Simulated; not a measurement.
{"formula": "Ni3MoTe4", "space_group": "P-43m", "property": "relaxed structure and formation energy", "method": {"name": "r²SCAN", "program": "dft", "known_error": "On magnetic metals in our tests, it missed measured formation enthalpies by 0.08 eV per atom and volumes by 2% on average. Its competing phases and elements may have used any of our builds. Put on one zero, their energies agreed within 0.13 meV per atom in nine of ten, but about one magnetic run in fifty ended in another state."}, "notes": ["A learned potential took the relaxation's first steps, and DFT finished it. No distortion of lower symmetry was looked for, except any that an order of spins or orbitals brings, so the crystal may be unstable against one.", "The values with spin–orbit coupling rest on a further run, with no atom moved and the spins started along c. All the others leave it out.", "The hull is built from a list of measured and predicted phases of these elements, in the same method. Most of those were relaxed by a learned potential and then loosely by DFT, which in a few left the potential's cell as it was.", "In our tests the cohesive energies of 22 transition metals missed by 0.4 eV per atom on average, and a compound carries its elements' errors in proportion.", "The states at the Fermi level are averaged over about 0.1 eV.", "The formation energy is relative to ferromagnetic fcc Ni, bcc Mo and trigonal Te.", "Our list of phases has no other structure of this formula, so none was compared."], "caution": "Some of these results are doubtful; see the notes after them.", "structure": {"cell": {"a": 5.742}, "sites": [["Ni", "3c", 0, 0.5, 0.5], ["Mo", "1b", 0.5, 0.5, 0.5], ["Te", "4e", 0.2405, 0.2405, 0.2405]], "relaxed_in": "r²SCAN", "before_relaxation": {"source": "a calculated one, made by putting other elements into a structure from the Materials Project or the Crystallography Open Database and relaxing it with the learned potential PET-OMat", "space_group": "P-43m", "cell": {"a": 5.744}, "sites": [["Ni", "3c", 0, 0.5, 0.5], ["Mo", "1b", 0.5, 0.5, 0.5], ["Te", "4e", 0.239, 0.239, 0.239]]}}, "values": {"formation_energy_eV_per_atom": -0.178, "energy_above_hull_meV_per_atom": 42, "cohesive_energy_eV_per_atom": 3.76, "band_gap_eV": 0.0, "states_at_fermi_level_per_eV_per_atom": 0.67, "unenhanced_sommerfeld_coefficient_mJ_per_K2_per_mol_of_atoms": 1.59, "density_g_per_cm3": 6.86, "volume_Å3_per_atom": 23.67, "magnetic_order": "ferromagnetic", "kind_of_order_is_decided_in_this_method": true, "net_moment_μB_per_formula_unit": 1.65, "formation_energy_with_spin_orbit_eV_per_atom": -0.169, "band_gap_with_spin_orbit_eV": 0.0, "states_at_fermi_level_with_spin_orbit_per_eV_per_atom": 0.68, "dimensions_of_bonding": 3, "is_polar": false, "nearest_neighbours_Å": {"Ni–Te": 2.52, "Mo–Te": 2.58}, "neighbours": {"Ni": "4 Te at 2.52 Å and 2 Mo at 2.87 Å [NiTe₄ tetrahedron, angles 107 to 114°]", "Mo": "4 Te at 2.58 Å and 6 Ni at 2.87 Å [MoTe₄ tetrahedron]", "Te": "3 Ni at 2.52 Å and 1 Mo at 2.58 Å"}, "lowest_mixture_of_other_formulas": [{"formula": "Ni3Te2", "space_group": "R32", "share_of_atoms": 0.347, "formation_energy_eV_per_atom": -0.162, "structure_is_by_analogy": true}, {"formula": "Ni3Te4", "space_group": "Fd-3m", "share_of_atoms": 0.34, "formation_energy_eV_per_atom": -0.221, "structure_is_by_analogy": true}, {"formula": "NiMo6Te8", "space_group": "P1", "share_of_atoms": 0.312, "formation_energy_eV_per_atom": -0.284, "structure_is_from": "the Materials Project"}], "energy_above_that_mixture_meV_per_atom": 42}, "notes_on_the_results": {"notes": ["Through its 4 Te, Ni shares edges with 2 Mo, and corners with 8 Ni (Ni–Te–Ni 107°). Through its 4 Te, Mo shares edges with 6 Ni.", "The Ni₃Te₂ in the mixture lies 14 meV per atom below a measured form, which is in space group P2_1/m (COD 1533591).", "DFT often gives a metal weak moments that the real one lacks, so this one's may not be real."]}, "run_times": {"relaxation_and_ground_state": ["r²SCAN single point, 6 runs (8 atoms): from 9 s (256 k-points, light settings) to 27 s (432 k-points, spin-polarised) on 4 vCPUs (AMD EPYC), summing to 1.9 min.", "r²SCAN single point, 5 runs (spin-polarised): from 21 s (16 atoms, 128 k-points, light settings) to 55 s (32 atoms, 108 k-points) on 16 vCPUs (AMD EPYC), summing to 3.0 min.", "r²SCAN relaxation, 2 runs (spin-polarised, 5 steps): 13 s (8 atoms, 256 k-points) and 63 s (16 atoms, 216 k-points) on 16 vCPUs (AMD EPYC).", "r²SCAN single point (16 atoms, 128 k-points, spin-polarised, light settings): 38 s on 16 vCPUs (AMD EPYC).", "r²SCAN single point with band energies (8 atoms, 432 k-points, bands at 55 k-points, spin-polarised): 16 s on 16 vCPUs (AMD EPYC).", "r²SCAN single point with density of states (8 atoms, 5×5×5 k-mesh, 10×10×10 k-mesh for the density of states, spin-polarised): 28 s on 4 vCPUs (AMD EPYC).", "r²SCAN+SOC single point with density of states (8 atoms, 5×5×5 k-mesh, 10×10×10 k-mesh for the density of states): 38 s on 16 vCPUs (AMD EPYC).", "Together these used 1.7 vCPU-hours."]}}